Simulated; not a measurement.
{"series": "The Σ3 (22-1)/(001)[1-10] asymmetric tilt boundary in fcc crystals", "what_changes": "the crystal", "about": "These values are gathered from the members' own records, and the series may have further members that aren't given here. A pair of members is compared in the methods that have both. The methods disagree on it if two put it in opposite orders, each by more than any stated margin, and it's otherwise too close to tell if one is within that margin. Signs are counted likewise. A percentage is null where the mean size is within the margin. Agreement between methods doesn't show that they're right.", "quantities": [{"quantity": "the boundary's energy, in J/m²", "methods_and_checks": [{"for": ["Ag", "Al", "Au", "Cu", "Ir", "Rh"], "about": "DFT at 0 K in the DFT code, on the lowest form that a search with potentials found, but for any that was set aside. r²SCAN relaxed it, and PBEsol and RPBE are single points, scaled to their own bulk volumes. The parted faces keep the boundary's repeat, with no larger reconstruction, and may keep part of the boundary. This sort missed its lab check, of clean boundaries in metals. The median of three of our higher-energy boundaries stood for a polycrystal. The energies were measured hot, and ours are at 0 K. Works of separation are unchecked."}, {"for": ["Co", "Ni", "Pd"], "about": "DFT at 0 K in the DFT code, on the lowest form that a search with potentials found, but for any that was set aside. The parted faces keep the boundary's repeat, with no larger reconstruction, and may keep part of the boundary. This sort missed its lab check, of clean boundaries in metals. The median of three of our higher-energy boundaries stood for a polycrystal. The energies were measured hot, and ours are at 0 K. Works of separation are unchecked."}], "members": [{"member": "Ag", "r²SCAN": 0.368, "PBEsol": 0.441, "RPBE": 0.291}, {"member": "Al", "r²SCAN": 0.469, "PBEsol": 0.38, "RPBE": 0.339}, {"member": "Au", "r²SCAN": 0.263, "PBEsol": 0.36, "RPBE": 0.218}, {"member": "Co"}, {"member": "Cu", "r²SCAN": 0.639, "PBEsol": 0.661, "RPBE": 0.516}, {"member": "Ir", "r²SCAN": 1.398, "PBEsol": 1.508, "RPBE": 1.275}, {"member": "Ni"}, {"member": "Pd"}, {"member": "Rh", "r²SCAN": 1.166, "PBEsol": 1.275, "RPBE": 1.043}]}, {"quantity": "the work of separation, in J/m²", "methods_and_checks": [{"for": ["Ag", "Al", "Au", "Cu", "Ir", "Rh"], "about": "DFT at 0 K in the DFT code, on the lowest form that a search with potentials found, but for any that was set aside. r²SCAN relaxed it, and PBEsol and RPBE are single points, scaled to their own bulk volumes. The parted faces keep the boundary's repeat, with no larger reconstruction, and may keep part of the boundary. This sort missed its lab check, of clean boundaries in metals. The median of three of our higher-energy boundaries stood for a polycrystal. The energies were measured hot, and ours are at 0 K. Works of separation are unchecked."}, {"for": ["Co", "Ni", "Pd"], "about": "DFT at 0 K in the DFT code, on the lowest form that a search with potentials found, but for any that was set aside. The parted faces keep the boundary's repeat, with no larger reconstruction, and may keep part of the boundary. This sort missed its lab check, of clean boundaries in metals. The median of three of our higher-energy boundaries stood for a polycrystal. The energies were measured hot, and ours are at 0 K. Works of separation are unchecked."}], "members": [{"member": "Ag", "r²SCAN": 1.68, "PBEsol": 1.82, "RPBE": 0.98}, {"member": "Al", "r²SCAN": 1.67, "PBEsol": 1.82, "RPBE": 1.38}, {"member": "Au", "r²SCAN": 1.69, "PBEsol": 1.95, "RPBE": 0.96}, {"member": "Co"}, {"member": "Cu", "r²SCAN": 2.88, "PBEsol": 3.03, "RPBE": 2.02}, {"member": "Ir", "r²SCAN": 4.62, "PBEsol": 4.86, "RPBE": 3.75}, {"member": "Ni"}, {"member": "Pd"}, {"member": "Rh", "r²SCAN": 3.99, "PBEsol": 4.3, "RPBE": 3.14}]}, {"quantity": "the excess volume, in Å³/Å²", "methods_and_checks": [{"for": ["Ag", "Al", "Au", "Cu", "Ir", "Rh"], "about": "DFT at 0 K in the DFT code, on the lowest form that a search with potentials found, but for any that was set aside. r²SCAN relaxed it, and PBEsol and RPBE are single points, scaled to their own bulk volumes. The parted faces keep the boundary's repeat, with no larger reconstruction, and may keep part of the boundary. This sort missed its lab check, of clean boundaries in metals. The median of three of our higher-energy boundaries stood for a polycrystal. The energies were measured hot, and ours are at 0 K. Works of separation are unchecked."}, {"for": ["Co", "Ni", "Pd"], "about": "DFT at 0 K in the DFT code, on the lowest form that a search with potentials found, but for any that was set aside. The parted faces keep the boundary's repeat, with no larger reconstruction, and may keep part of the boundary. This sort missed its lab check, of clean boundaries in metals. The median of three of our higher-energy boundaries stood for a polycrystal. The energies were measured hot, and ours are at 0 K. Works of separation are unchecked."}], "members": [{"member": "Ag", "r²SCAN": 0.22}, {"member": "Al", "r²SCAN": 0.24}, {"member": "Au", "r²SCAN": 0.23}, {"member": "Co"}, {"member": "Cu", "r²SCAN": 0.16}, {"member": "Ir", "r²SCAN": 0.26}, {"member": "Ni"}, {"member": "Pd"}, {"member": "Rh", "r²SCAN": 0.22}]}]}